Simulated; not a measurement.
{"film": "amorphous In–Zn oxide (In:Zn = 1:3)", "defect": "one H in an oxygen vacancy", "method": "Plane-wave PAW DFT in VASP 6.6.1, with the potentials In_d, Ga_d_GW, Zn, O and H, at 450 eV, in a periodic amorphous cell of about 72 metal atoms, made self-consistent at the one k-point (¼, ¼, ¼). Each run begins with a rough one in PBEsol, which in a charged cell gives a BRMIX warning, as it starts from neutral atoms. Every run is a single point at a structure that r²SCAN relaxed in our DFT code, in a cell that a learned potential had quenched. A defect's structure is a minimum from a search about one site. It needn't be the lowest there, nor its charge the stable one. The cell has one defect for about 100 O, and a uniform background cancels any charge. Its O are matched to the perfect film's by the least movement, which also names any vacant site, and a distance from the defect is from the nearest of that site and its H. r²SCAN and LAK are meta-GGAs, and HSE06 is a screened hybrid. A shift is a core electron's binding energy, as XPS sees it, less its element's mean in the perfect cell. An initial-state shift has no hole, and is that of the depth of r²SCAN's 1s level, for the metals too. A shift with the hole comes from the cost in total energy of taking an electron from one atom's O 1s, In 3d, Ga 2p or Zn 2p shell and out of the cell, while the valence electrons relax, without spin, and the atoms and the other core electrons are held. That cost less the 1s level's depth is set against its mean over eight O, or two atoms of that metal, drawn at random from the perfect cell, and the difference is added to the initial-state shift. A defect's cell is aligned with the perfect one on the levels of the half of the atoms that lie furthest from the defect. The atoms described are any hydroxyl's O, the nearest metal to any H on metal and, where electrons are trapped, the nearby metal or pair of metals whose spheres gain most s electrons in r²SCAN. Beside an H, those must also match the metals that hold the electrons in our DFT code. If that leaves no O or no metal, the most changed one is added, which is that within 4 Å whose 1s level the defect moves most, up or down. In, Ga and Zn count as bonded to O within 2.65, 2.35 and 2.5 Å, and to H within 2.45, 2.2 and 2.25, and H to O within 1.3.", "film's_making": "The film is modelled by 7 cubic, periodic and stoichiometric cells of 153 atoms, with no surface and no hydrogen of their own. A learned potential cooled each from a melt, at 30 K/ps from 1,900 to 700 K, at no pressure. Most compositions were cooled more slowly, but those like this one then tend to crystallise. 3 more of this film's cells were dropped for beginning to crystallise. r²SCAN relaxed the cells to zero pressure, though a cube keeps a shear stress of about 1 GPa, and aged them: it put a vacancy (neutral, and +2) or a proton at each O, or a hydride beside each metal atom, relaxed, undid that and relaxed again, and kept any form that was over 0.04 eV lower with no O–O or metal–metal bond. A wider search can still find lower ones. A sputtered or ALD film isn't made so, and its structure may differ.", "known_errors": "An initial-state shift can have the wrong sign beside a defect: in our first 450 or so defects, r²SCAN's hole added 0.4 to 1.0 eV at a hydroxyl, and took 0.3 to 1.0 eV from a metal with trapped electrons, 0.2 ± 0.1 from a hydride's metal and 0.1 ± 0.2 from an O beside a vacancy. Beside a charged defect that was alone, with no free carriers, the shifts would be roughly 0.2 eV higher for each positive charge and lower for each negative one, which can be 100% of them, and that isn't added. The few drawn atoms leave the zero of the shifts with a hole unsure by about 0.04 eV, or 8% of a shift of 0.5 eV. In five defects' cells, a cutoff of 600 eV or four k-points moved r²SCAN's shifts by at most 0.01 eV, or 2% of their mean size. Between gases, such shifts were within about 5% of those of PySCF with all electrons, though each metal had only two or three gases. No larger cell was tried, and no second code has repeated a film.", "lab_check": "Against hydroxyls' measured O 1s shifts in eight crystalline hydroxides and oxyhydroxides, r²SCAN's were 14% (0.16 eV) off on average, mostly too small, which passes our bar of 25%. LAK's and HSE06's were 12% off. In amorphous InGaZnO₄, ZnGa₂O₄ and ZnAl₂O₄, seven separations of O 1s from a metal's line, less the same in that metal's own oxide, were 92% (0.23 eV) off in r²SCAN, which misses that bar, though the sources themselves scatter by 0.1 to 0.3 eV. The shifts of metal–metal bonds in GaSe and InSe had the right sign and were 33% too small, but are too few for a test. No shift at a vacancy or a hydride was checked.", "series": "XPS shifts: single H atoms in oxygen vacancies in amorphous In–Zn oxide (In:Zn = 1:3)", "cell": {"name": "cell 3, site 77, from a later search", "atoms_with_no_defect": "In18 Zn54 O81", "side_Å": 12.39, "film's_density_g/cm³": 6.03}, "charge": "−1", "hydrogen_is": "H on metal", "metals_about_the_vacant_site_in_the_perfect_film": "In2Zn2", "atoms_within_4_Å_of_the_defect_or_described_below,_by_their_numbers_in_this_cell,_xyz_in_Å": "the vacant site: 0.92 -1.16 1.49; H 152: 0.00 0.00 0.00; Zn 46: 0.23 -0.86 -1.36; Zn 52: 0.73 -1.83 3.02; Zn 39: 0.05 1.28 1.13; In 4: 2.20 -2.47 0.71; Zn 36: -1.23 -1.86 1.42; O 141: -1.52 0.18 1.79; O 73: 1.28 2.13 -0.31; In 0: 2.90 0.17 2.45; O 89: -0.66 0.96 -2.34; O 123: -1.12 -2.29 -0.61; O 138: 2.22 -1.09 -0.94; O 78: 1.77 -0.53 4.08; O 75: 3.68 -1.81 2.12; Zn 64: -0.29 2.58 -1.33; O 87: 1.56 1.74 2.43; O 132: 1.20 -4.30 0.56; In 14: 3.01 0.92 -1.11; O 106: 1.45 -3.52 3.80; Zn 22: 0.49 -4.47 2.44; O 150: -1.27 -3.91 1.76; O 91: -0.80 -1.87 4.50; O 130: 0.39 -1.41 -3.29; Zn 20: -2.86 -1.82 -1.27; O 135: -2.15 2.94 -0.71; O 113: -0.68 3.10 1.97; O 82: 3.79 1.26 0.87; O 100: -3.70 0.22 -0.88; In 16: -3.63 0.12 1.26; Zn 49: 0.13 -0.24 5.16; Zn 25: 2.45 2.89 1.02", "about_this_form": ["A wider search in r²SCAN has since found a lower form at this site and charge.", "In r²SCAN this form's highest filled level lies over the conduction edge or within 0.3 eV of it, so in a larger cell the band may take its electrons.", "Its H is bonded as at charge +1, and metals nearby trap the two further electrons. Except in Ga-rich films with no In, such forms nearly always lie over their site's form at +1 in HSE06, even with the Fermi level at the conduction edge."], "atoms": [{"line": "O 1s of atom 89", "is": "the most changed O within 4 Å", "neighbours_(and_how_many_O_each_metal_has)": "Zn at 1.95 Å (4 O), In at 2.06 Å (5 O), In at 2.11 Å (6 O), Zn at 2.25 Å (4 O)", "from_the_defect_Å": 2.61, "in_the_perfect_film": "Zn at 1.99 Å (4 O), In at 2.09 Å (5 O), Zn at 2.10 Å (4 O), In at 2.18 Å (6 O)", "moved_from_there_Å": 0.29, "initial-state_shift_in_r²SCAN_eV": -0.05, "of_which_the_change_from_the_perfect_film_eV": -0.37, "shift_with_the_hole_eV": {"r²SCAN": -0.06, "LAK": -0.06, "HSE06": -0.03}}, {"line": "Zn 2p of atom 46", "is": "the nearest metal to an H on metal", "neighbours": "O at 2.01, 2.06, 2.10 and 2.25 Å; H at 1.63 Å; nearest metal Zn at 3.14 Å", "from_the_defect_Å": 1.63, "in_the_perfect_film": "O at 1.97, 1.97, 1.98 and 2.10 Å; nearest metal In at 3.07 Å", "moved_from_there_Å": 0.33, "initial-state_shift_in_r²SCAN_eV": 0.11, "of_which_the_change_from_the_perfect_film_eV": -0.04, "shift_with_the_hole_eV": {"r²SCAN": -0.2, "LAK": -0.23, "HSE06": -0.24}}, {"line": "In 3d of atom 4", "is": "a metal with a share of the trapped electrons", "neighbours": "O at 2.09, 2.14, 2.15 and 2.23 Å; nearest metal Zn at 2.81 Å", "from_the_defect_Å": 1.99, "in_the_perfect_film": "O at 2.05, 2.12, 2.15, 2.17 and 2.18 Å; nearest metal Zn at 2.92 Å", "moved_from_there_Å": 0.22, "s_electrons_gained_in_r²SCAN": 0.07, "initial-state_shift_in_r²SCAN_eV": 0.09, "of_which_the_change_from_the_perfect_film_eV": 0.22, "shift_with_the_hole_eV": {"r²SCAN": -0.45, "LAK": -0.49, "HSE06": -0.52}}], "other_atoms_within_4_Å": {"columns": "the atom (and its neighbours), its distance from the defect in Å, its initial-state shift in r²SCAN, and the change in that from the perfect film, in eV", "rows": ["Zn 52 (3 O, was 4 O) 1.68 0.76 0.74", "Zn 39 (4 O and 1 H, was 4 O) 1.71 0.08 0.03", "Zn 36 (4 O, was 5 O) 2.26 0.45 0.25", "O 141 (InZn3) 2.35 -0.10 -0.23", "O 73 (InZn3) 2.51 -0.50 -0.36", "In 0 (5 O, was 6 O) 2.58 -0.20 0.19", "O 123 (InZn3) 2.62 0.24 -0.35", "O 138 (In2Zn2) 2.65 -0.11 -0.19", "O 78 (In2Zn2) 2.80 -0.45 0.16", "O 75 (In3, was In4) 2.90 -0.01 -0.03", "Zn 64 (4 O) 2.92 -0.04 -0.14", "O 87 (InZn3) 3.12 -0.40 0.13", "O 132 (In2Zn2) 3.28 -0.45 -0.16", "In 14 (6 O) 3.34 -0.25 -0.01", "O 106 (InZn3) 3.34 -0.22 -0.14", "Zn 22 (4 O) 3.46 -0.19 0.01", "O 150 (InZn3) 3.52 -0.22 -0.13", "O 91 (InZn3) 3.54 -0.06 -0.18", "O 130 (In2Zn2) 3.60 0.17 0.19", "Zn 20 (4 O, was 3 O) 3.62 0.40 -0.24", "O 135 (InZn3) 3.71 0.27 -0.03", "O 113 (Zn4) 3.74 -0.20 0.02", "O 82 (In2Zn2) 3.81 -0.11 -0.02", "O 100 (In2Zn3, was In2Zn2) 3.81 0.50 0.10", "In 16 (5 O) 3.84 0.43 -0.01", "Zn 49 (4 O) 3.86 -0.03 -0.07", "Zn 25 (4 O) 3.92 -0.24 -0.04"]}, "initial-state_shifts_in_r²SCAN_of_the_cell's_80_O": {"mean_change_from_the_perfect_film_of_the_17_within_4_Å_eV": -0.09, "greatest_eV": {"here": 0.51, "at_the_same_sites_in_the_perfect_film": 0.59}, "number_over_+0.8_eV": {"here": 0, "at_the_same_sites_in_the_perfect_film": 0}}, "rough_addition_to_the_shifts_beside_the_defect_if_it_were_alone,_with_no_background_or_free_carriers,_as_a_point_charge_in_the_film's_calculated_static_permittivity_eV": -0.2, "mean_seconds_for_one_hole_on_16_vCPUs,_with_the_last_two_starting_from_r²SCAN's_orbitals": {"the start in PBEsol": 166, "r²SCAN": 256, "LAK": 371, "HSE06": 1627}, "run_times": ["r²SCAN ground state, with core levels and field gradients, in VASP, 2 runs (153 atoms): 318 to 362 s each on 16 vCPUs (AMD EPYC, Intel Xeon).", "single points with a core hole in r²SCAN, then LAK, then HSE06, in VASP, 3 runs (153 atoms): 2,139 to 2,854 s each on 16 vCPUs (AMD EPYC, Intel Xeon).", "LAK ground state, with core levels and field gradients, in VASP (153 atoms): 534 s on 16 vCPUs (AMD EPYC).", "HSE06 ground state, with core levels and field gradients, in VASP (153 atoms): 2,661 s on 16 vCPUs (Intel Xeon)."]}